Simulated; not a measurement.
{"step": "Al(N(CH3)2)(CH3)2* → Al(N(CH3)2)(CH3)* + CH3*", "face": "Mo(111)", "about": "Part of a network of reactions for the thermal atomic layer deposition of Mo on itself. The slab was cut from the crystal at rev-vdW-DF2's lattice (a = 3.149 Å), and is 9.7 Å thick, with its lowest 50% of atoms held. In rev-vdW-DF2 its surface energy is 8% above that of the lowest face that was tried, (110). In rev-vdW-DF2's tests of this slab with Cl, CO and an adatom, a finer k-mesh than the energies' moved an energy of adsorption by up to 0.03 eV (1.5%), a wider cell (where the site was the same) by 0.010 eV (0.6%), and more held layers by 0.06 eV (3.7%), where the percentages are of those energies' mean size.", "method": "Plane-wave PAW DFT in our DFT code. rev-vdW-DF2 made the structures and vibrations, from starts that learned potentials proposed, and r²SCAN+rVV10, optB88-vdW and RPBE are single points on those structures. optB88-vdW is close kin to rev-vdW-DF2, so their agreement shows little, and RPBE has no dispersion, so it binds large fragments too weakly. A star marks what is adsorbed. Each fragment is alone in its cell on a clean face, where a film that grows is crowded and rough. Energies are electronic, with no zero-point energy unless they say so. The slab is Mo84, with its lowest 42 atoms held, in a cell of 1.20 nm² by 27.5 Å, with a dipole correction. Its k-mesh is 2×2 shifted for structures and 3×3 shifted for energies, which are extrapolated from a Gaussian smearing of 0.2 eV. Each energy had a search for lower electronic states. rev-vdW-DF2's also tested for a magnet, and the other methods have spin only where it found one. Wavenumbers are with the slab held still, so by the reduced mass the stretch of a bond to one of its atoms is too low, by up to about half where that atom is much the lighter. Reactants and products are each at their lowest found, and apart, from runs that aren't among those timed here. Free molecules and solids were relaxed in rev-vdW-DF2 too, in cells and meshes of their own, and each method has one cutoff for them and the slab. Atoms count as bonded within 1.22 times the sum of their covalent radii plus 0.1 Å, and hollows of different stacking aren't told apart.", "search": "The learned potential PET-MAD began 18 scans and 40 guesses with the bonds half made, and refined the lowest, which it also tried at 24 other places. Another learned potential climbed from 32 copies of the lowest tops. DFT tried 2 of the lowest paths, and a lower one may exist. Moves between sites and conformers are taken to be faster than the step. One calculator jumped between all these structures, which is the likely cause of any warning on its trajectory's energy.", "known_errors": ["Against 15 barriers of small molecules on Ru, Rh, Ir and NiAl, derived from measurements (three are those of functionals that match molecular beams, one of them RPBE), the mean absolute error was 0.41 eV (46% of the mean size) in rev-vdW-DF2, 0.50 (55%) in r²SCAN+rVV10, 0.35 (39%) in optB88-vdW and 0.16 (18%) in RPBE. On average rev-vdW-DF2 put the 7 from the gas 0.56 eV (77%) too low, the 5 splittings on the surface 0.29 eV (31%) too low and the 3 recombinations 0.28 eV (22%) too high. In rev-vdW-DF2, 29 differences between them of over 0.2 eV (0.87 on average) were 58% off, and 86% had the right sign. So rev-vdW-DF2 missed our pass mark (0.2 eV and 25%, with differences under 50% off and 85% right in sign). RPBE met it. Trends between faces are barely tested. No measured case had a halogen, a precursor or a large ligand, or was on Mo or a silicide.", "In all 26 whole reactions that were checked against tabulated enthalpies (of metal halides, carbonyls and RuO₄), all four methods put the way from the gaseous precursor to the film too far uphill, by a mean 1.6 to 1.9 eV a molecule (47% to 57% of the mean size). Their spread doesn't show this error, and how it's shared among the steps is unknown.", "A random 162 steps were searched again on PET-MAD alone, about three times as hard and from another seed. In rev-vdW-DF2 its top was over 0.1 eV lower (about 14% of a typical barrier) in 24, and that much higher in 11. Only 10 of the lower ones were converged saddles that lead to the products, and those were at most 0.5 eV lower.", "As a test of the program alone, VASP made r²SCAN+rVV10 single points on the same structures for 1099 steps of smaller fragments without spin. Its barriers differed from our DFT code's by a mean 0.004 eV (0.6% of their mean size), and by at most 0.03."], "outcome": "The top is a saddle that was converged on DFT's forces, with a negative curvature along its mode. DFT relaxations from its two sides gave the structures before and after it. Those could stop at 0.05 eV/Å, so either may be a shelf and no true minimum.", "top_above_the_reactants_eV": {"rev-vdW-DF2": 0.46, "r²SCAN+rVV10": 0.47, "optB88-vdW": 0.5, "RPBE": 0.5, "range": "0.04 eV, 8% of their mean size (0.04 eV without RPBE)"}, "top_above_the_free_molecule_eV": {"rev-vdW-DF2": -3.1, "r²SCAN+rVV10": -3.62, "optB88-vdW": -2.94, "RPBE": -1.51, "range": "2.11 eV, 76% of their mean size (0.68 eV without RPBE)", "signs": "agree"}, "reaction_energy_eV": {"rev-vdW-DF2": 0.03, "r²SCAN+rVV10": 0.03, "optB88-vdW": 0.06, "RPBE": 0.0, "range": "0.06 eV, of values near zero (0.03 eV without RPBE)", "signs": "too near zero to tell"}, "rates": {"about": "By transition-state theory, at kT/h over the highest in free energy of the top and the two sides, with no tunnelling, diffusion or count of equivalent paths. Where two fragments meet, a constant is per site, and is to be multiplied by both coverages. The adsorbate's atoms vibrate harmonically on a rigid slab, with imaginary modes and those under 50 cm⁻¹ raised to that, which understates the entropy of what is loosely bound.", "°C": [200, 300, 400], "forward": {"rev-vdW-DF2_zero_point_change_to_the_top_eV": -0.03, "rev-vdW-DF2_prefactor_over_the_top_at_300_°C_per_s": "2.3e+12", "log10_rate_constant_per_s": {"rev-vdW-DF2": [7.8, 8.6, 9.2], "r²SCAN+rVV10": [7.6, 8.5, 9.0], "optB88-vdW": [7.4, 8.3, 8.9], "RPBE": [7.4, 8.2, 8.9], "range": [0.4, 0.4, 0.3], "range_without_RPBE": [0.4, 0.3, 0.3]}}, "backward": {"rev-vdW-DF2_zero_point_change_to_the_top_eV": 0.0, "rev-vdW-DF2_prefactor_over_the_top_at_300_°C_per_s": "2.3e+12", "log10_rate_constant_per_s": {"rev-vdW-DF2": [7.8, 8.6, 9.2], "r²SCAN+rVV10": [7.6, 8.4, 9.0], "optB88-vdW": [7.7, 8.5, 9.1], "RPBE": [7.1, 8.1, 8.7], "range": [0.7, 0.5, 0.5], "range_without_RPBE": [0.2, 0.2, 0.2]}}, "from_the_gas": {"about": "Of an ideal gas that is trapped at every collision, and then either leaves or takes this step, on 15 sites a nm².", "collisions_per_site_and_s_at_10_Pa": [8000.0, 7300.0, 6700.0], "log10_chance_per_collision": {"rev-vdW-DF2": [0.0, 0.0, 0.0], "r²SCAN+rVV10": [0.0, 0.0, 0.0], "optB88-vdW": [0.0, 0.0, 0.0], "RPBE": [0.0, 0.0, 0.0], "range": [0.0, 0.0, 0.0], "range_without_RPBE": [0.0, 0.0, 0.0]}}}, "in_rev-vdW-DF2": {"apart": {"Al(N(CH3)2)(CH3)2*": "Al to 7 Mo; C to 1 Mo (×2); N to 1 Mo", "Al(N(CH3)2)(CH3)*": "Al to 7 Mo; C to 1 Mo; N to 1 Mo", "CH3*": "C to 3 Mo"}, "along_the_path": {"before": {"eV_against_the_top_on_the_structures_mesh": -0.46, "parting_Al1–C6_Å": 2.23, "bonded": "Al to 7 Mo; C to 1 Mo (×2); N to 1 Mo"}, "top": {"eV_against_the_top_on_the_structures_mesh": 0.0, "parting_Al1–C6_Å": 2.67, "bonded": "Al to 7 Mo; C to 1 Mo; C to 2 Mo; N to 1 Mo"}, "after": {"eV_against_the_top_on_the_structures_mesh": -0.01, "parting_Al1–C6_Å": 3.05, "bonded": "Al to 7 Mo; C to 1 Mo; C to 2 Mo; N to 1 Mo"}}, "at_the_top": {"bonds_to_the_slab_Å": {"Al1–Mo(s)": [2.63, 2.67, 2.8, 2.9, 3.03, 3.07, 3.22], "C2–Mo(s)": [2.26], "C6–Mo(s)": [2.27, 2.58], "N14–Mo(s)": [2.28]}, "own_bonds_Å": {"Al1–C2": 2.24, "Al1–N14": 1.93, "C10–N14": 1.48, "N14–C15": 1.48}, "bader_charge_e": -0.38, "bader_charges_e": {"Al1": 1.58, "C2": -0.67, "C6": -0.53, "C10": 0.3, "N14": -1.34, "C15": 0.29}, "work_function_eV": {"clean": 4.27, "with_it": 3.61}, "d_band_centre_of_the_bonded_atoms_when_clean_eV": -0.17, "largest_move_of_a_slab_atom_Å": 0.15, "wavenumbers_cm-1": "12 74 111 129 152 163 180 219 234 239 249 262 269 273 333 355 367 378 406 483 509 523 554 585 899 1018 1077 1100 1130 1149 1166 1204 1289 1354 1370 1379 1382 1403 1418 1432 1434 1452 2572 2857 2865 2872 2875 2923 2925 2932 2944 2962 2964 2972", "structure_Å": "Al1 0.00 0.00 1.08; C2 -1.28 -1.37 2.30; H3 -0.87 -0.80 3.15; H4 -2.39 -1.29 2.40; H5 -0.99 -2.42 2.47; C6 -2.02 1.62 1.72; H7 -2.96 1.01 1.57; H8 -2.38 2.65 1.94; H9 -1.60 1.22 2.66; C10 2.07 1.11 2.89; H11 3.16 1.08 3.05; H12 1.82 2.02 2.34; H13 1.58 1.14 3.89; N14 1.61 -0.08 2.14; C15 1.89 -1.29 2.94; H16 1.53 -2.18 2.41; H17 2.98 -1.40 3.10; H18 1.40 -1.23 3.93; Mo(s) 0.03 0.14 -1.55; Mo(s) 1.70 2.08 -0.70; Mo(s) -2.48 0.64 -0.61; Mo(s) 0.88 -2.27 -0.72; Mo(s) -1.64 -1.88 0.13; Mo(s) -0.81 2.59 0.06; Mo(s) 2.60 -0.34 0.10"}}, "notes": ["No barrier was sought between the gas and its adsorbed state."], "doubts": ["Some of these results are doubtful; see the notes after them."], "notes_on_the_results": {"doubts": ["On a rigid slab the saddle has no imaginary mode, so its lowest one is left out of the rates."]}, "run_times": ["a search for a fragment's poses with the learned potential PET-MAD (102 atoms): 644 s on 16 vCPUs (AMD EPYC).", "a search for a step's saddles with the learned potential PET-MAD (102 atoms): 1,387 s on 16 vCPUs (Intel Xeon).", "rev-vdW-DF2 search for a saddle and its ends in our DFT code, with the learned potential PET-MAD choosing the steps (102 atoms): 871 s on 16 vCPUs (AMD EPYC).", "rev-vdW-DF2 relaxation of a slab in our DFT code (84 atoms): 71 s on 16 vCPUs (Intel Xeon).", "rev-vdW-DF2 single point on a slab in our DFT code, with a search for lower electronic states, 3 runs (84 to 102 atoms): 73 to 718 s each on 16 vCPUs (AMD EPYC, Intel Xeon).", "r²SCAN+rVV10 single point on a slab in our DFT code, with a search for lower electronic states, 2 runs (84 to 102 atoms): 220 to 279 s each on 16 vCPUs (AMD EPYC).", "optB88-vdW single point on a slab in our DFT code, with a search for lower electronic states, 2 runs (84 to 102 atoms): 70 to 205 s each on 16 vCPUs (AMD EPYC, Intel Xeon).", "RPBE single point on a slab in our DFT code, with a search for lower electronic states, 2 runs (84 to 102 atoms): 80 to 108 s each on 16 vCPUs (AMD EPYC).", "searches for saddles and their ends with a learned potential, and not DFT (102 atoms): 22 s on one shared H100.", "rev-vdW-DF2 force constants of an adsorbate by finite differences in our DFT code, 3 runs (102 atoms): 977 to 2,110 s each on 16 vCPUs (AMD EPYC, Intel Xeon)."]}